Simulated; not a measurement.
{"material": "amorphous SiO₂/largely crystalline HfO₂ with an oxide layer of Sr, at 3.6×10¹⁴ cations/cm²", "family": "thinner and thicker dipole layers between amorphous silica and largely crystalline hafnia", "design": {"dopant": "Sr", "codopant": null, "share": 50, "cations": 4}, "added_cations_1e14_per_cm2": {"Sr": 3.63}, "method": "Learned potentials made this structure. NEP89 quenched the two films, and PET-MAD relaxed them, and then, with every mass set to 25 u, melted the middle of the stack at 5000 K, held it at 3200 K for 4.5 ps, cooled it to 1400 K in 9 ps and then to 100 K, and relaxed it. r²SCAN at 500 eV (PAW, Γ point, dipole correction) then relaxed it for up to 12 steps, towards 0.12 eV/Å. Atoms tagged 0 stayed where the potentials put them, and those tagged 2 moved as one body. The undoped stacks' and crystalline oxides' values were calculated beforehand in the DFT code, with the same PAW files. A threshold shift is the vacuum step of a blank, which is the same stack with a layer of HfO₂, less this stack's. The blank's layer has as many cations as this one. What HSE06 adds to the blank is taken from a blank with eight. No cell was tested for whether bonds still join the silica to the hafnia.", "check_against_measurements": "At this dose the method failed its check. With La, Al and Y, mean shifts from the blank were 0.165 V off, where predicting no shift gives 0.166, though the three came out in the measured order. From the stack with no layer, which wasn't the check's zero, they were 0.05 V off. The measured values were interpolated or scaled from other doses, and the other elements and quantities are unchecked at this one. Measured with Sr alone, in other stacks: the most negative of five caps of unknown dose (Kirsch et al., Applied Physics Letters, 2008), whose shifts were 0.25 to 0.6 V in size (Sivasubramani et al., VLSI Symposium 2007).", "limits": "There is no silicon channel, gate metal or fixed charge, and the layer was put at the interface by hand. The potentials have no explicit long-range electrostatics. PET-MAD's energies favour large dipoles more than r²SCAN's do, so it probably exaggerates differences between layers. The slab's free faces can set its gap. The melt's height is fixed by an assumed volume for each oxide, which the added thickness mostly repeats.", "note": "This is one small glass. Its step scatters from glass to glass by 0.6 to 1.2 V, depending on the layer, so only the mean of many is a prediction. A state's shares are as the DFT code divides it among the atoms, and another division would give other shares.", "zero_of_the_shifts": "The blank only adds HfO₂ to HfO₂, which should shift nothing, yet its vacuum step lies 0.21 ± 0.05 V from that of the stack with no layer, for an unknown cause. So the zero of these shifts is unsure by about that much, and those from the blank were mostly more negative than the measured ones.", "threshold_shift_of_all_cells_V": {"mean": -0.639, "standard_error": 0.076, "cells": 128, "mean_from_the_stack_with_no_layer": -0.425}, "r2SCAN": {"vacuum_step_hafnia_less_silica_eV": -0.697, "slab_gap_eV": 4.158, "highest_filled_state_shares": {"Si": 0.04, "O": 0.94, "Hf": 0.01, "Sr": 0.01}, "lowest_empty_state_shares": {"Si": 0.0, "O": 0.42, "Hf": 0.56, "Sr": 0.01}, "threshold_shift_V": -0.649, "largest_force_left_eV_per_angstrom": 0.091, "dopants": {"Sr": {"effective_coordination_number": 3.95, "oxygen_bond_angstrom": 2.439, "share_of_its_oxygens_on_Si": 0.56, "share_of_its_oxygens_on_Hf": 0.61}}, "Si_O_Si_bridges": 42, "oxygens_on_one_Si": 11, "O_O_bonds": 0}, "structure_from_the_learned_potentials": {"cell_angstrom": [10.5, 10.5, 28.0], "elements": "Si O Si O O Si Si O Si O O O O Si O Si O O O O Si O Si O O Si Si Si O O O O Si O O Si O O O Si O O O Si O Si O O O O O O O Si Si O O O O O O O Si Si Si O Si O O Si O O Hf Hf Hf Hf Hf O O O Hf Hf O Hf Hf O O O O O O Hf O O O O O O Hf Hf O Hf O O O O O O Hf O O O Hf O Hf O Hf Hf O O O O O Hf O Hf O O O O O Hf Hf O Hf Hf O O O O O O O O Sr Sr O Sr O Sr O O", "tags": "11110010100100000000010111100001010100101010001010110011000111111111001122212222211122112112121211111212111212122212112122121212122112212111212211111111", "positions_angstrom": [[7.131, 4.718, 9.15], [5.68, 1.798, 11.696], [2.538, 2.066, 10.668], [8.565, 9.275, 12.342], [0.617, 8.298, 5.802], [5.634, 7.336, 8.483], [6.52, 3.204, 11.51], [6.863, 6.361, 8.932], [9.078, 8.994, 13.854], [8.092, 10.269, 7.879], [0.619, 5.64, 5.938], [4.921, 7.958, 9.776], [3.835, 1.949, 5.312], [0.667, 4.243, 6.768], [4.625, 6.351, 7.657], [8.202, 0.136, 6.284], [4.425, 3.103, 7.554], [7.179, 9.641, 5.472], [0.771, 4.534, 8.367], [8.822, 2.155, 8.513], [4.677, 1.736, 8.392], [6.207, 3.685, 9.927], [8.435, 2.931, 7.146], [2.567, 9.192, 9.754], [8.015, 2.903, 11.882], [5.066, 4.562, 13.633], [4.747, 0.693, 12.371], [1.352, 7.004, 6.398], [7.817, 1.752, 6.161], [5.42, 7.312, 5.311], [9.778, 3.491, 6.446], [10.44, 9.458, 10.398], [3.579, 0.453, 5.955], [7.992, 8.32, 14.849], [2.006, 3.444, 6.335], [3.74, 8.57, 10.745], [9.753, 10.49, 5.804], [1.272, 7.04, 8.032], [3.156, 7.512, 11.746], [5.799, 8.831, 5.877], [4.473, 9.855, 11.515], [2.869, 7.014, 5.85], [3.177, 1.539, 12.304], [7.788, 0.97, 8.927], [6.238, 1.427, 8.716], [0.658, 9.84, 6.3], [8.326, 5.066, 10.225], [2.009, 0.063, 5.745], [9.326, 6.406, 8.248], [0.725, 9.852, 7.909], [8.16, 0.273, 10.346], [10.467, 8.15, 13.816], [3.978, 0.544, 7.533], [3.627, 3.347, 6.158], [2.692, 2.63, 13.644], [1.395, 0.99, 10.156], [5.976, 8.555, 7.47], [4.214, 4.76, 5.559], [7.401, 4.099, 7.669], [3.484, 4.029, 13.362], [4.994, 5.99, 14.224], [3.837, 1.836, 9.762], [8.826, 6.549, 9.803], [0.327, 6.026, 8.785], [8.874, 9.366, 10.779], [5.792, 4.485, 12.189], [1.197, 9.982, 9.487], [6.395, 6.851, 16.698], [4.566, 9.791, 5.394], [4.319, 6.324, 6.054], [1.938, 3.476, 10.922], [10.494, 6.368, 10.349], [6.85, 4.456, 21.158], [9.437, 2.702, 22.256], [4.187, 9.705, 22.249], [2.557, 0.738, 16.408], [9.44, 9.702, 22.254], [8.29, 0.956, 22.682], [5.441, 6.203, 20.673], [2.719, 6.204, 20.869], [1.603, 4.456, 21.16], [2.869, 7.406, 17.477], [1.038, 6.785, 16.785], [0.309, 2.556, 18.511], [9.436, 6.201, 22.255], [5.481, 4.458, 22.632], [6.855, 8.012, 18.994], [9.767, 0.746, 17.808], [0.231, 7.957, 22.622], [5.389, 2.917, 17.15], [1.639, 10.416, 14.885], [1.604, 7.956, 21.152], [9.268, 0.09, 14.322], [8.289, 4.456, 22.684], [9.009, 5.948, 17.296], [0.23, 4.451, 22.63], [9.48, 8.008, 18.736], [4.525, 0.317, 16.95], [1.163, 8.568, 15.365], [5.683, 6.349, 18.448], [5.791, 3.354, 14.436], [6.852, 7.95, 21.154], [4.428, 8.262, 18.386], [2.716, 2.707, 20.872], [6.718, 1.018, 19.023], [9.059, 3.29, 18.075], [3.439, 1.979, 14.953], [0.192, 2.698, 20.674], [7.15, 2.792, 18.123], [7.971, 6.201, 20.862], [1.407, 0.864, 19.133], [5.438, 2.713, 20.673], [6.854, 0.955, 21.154], [2.716, 9.706, 20.861], [0.296, 9.563, 18.534], [5.48, 0.957, 22.621], [5.524, 1.788, 15.491], [5.735, 9.776, 18.421], [8.29, 7.948, 22.682], [7.474, 1.808, 16.206], [7.966, 2.707, 20.867], [3.04, 7.959, 22.679], [5.253, 0.347, 13.867], [4.187, 2.707, 22.259], [1.522, 7.792, 19.078], [1.601, 0.955, 21.155], [8.265, 7.991, 10.213], [3.04, 0.954, 22.68], [1.894, 9.476, 17.267], [0.189, 9.706, 20.668], [5.481, 7.956, 22.625], [8.189, 7.692, 17.026], [8.68, 0.223, 16.227], [3.04, 4.458, 22.689], [4.189, 6.206, 22.258], [0.045, 6.225, 18.47], [5.439, 9.701, 20.666], [9.921, 9.023, 16.514], [6.578, 4.559, 18.991], [7.155, 9.655, 16.974], [0.196, 6.2, 20.675], [1.142, 2.809, 13.63], [0.23, 0.95, 22.628], [7.963, 9.702, 20.872], [9.892, 1.763, 12.41], [5.402, 8.133, 14.626], [3.871, 5.727, 17.893], [1.905, 5.577, 12.107], [1.189, 4.432, 18.984], [3.604, 3.457, 18.525], [1.746, 2.406, 17.094], [3.066, 7.913, 15.543]]}, "structure_after_r2SCAN": {"cell_angstrom": [10.5, 10.5, 28.0], "elements": "Si O Si O O Si Si O Si O O O O Si O Si O O O O Si O Si O O Si Si Si O O O O Si O O Si O O O Si O O O Si O Si O O O O O O O Si Si O O O O O O O Si Si Si O Si O O Si O O Hf Hf Hf Hf Hf O O O Hf Hf O Hf Hf O O O O O O Hf O O O O O O Hf Hf O Hf O O O O O O Hf O O O Hf O Hf O Hf Hf O O O O O Hf O Hf O O O O O Hf Hf O Hf Hf O O O O O O O O Sr Sr O Sr O Sr O O", "tags": "11110010100100000000010111100001010100101010001010110011000111111111001122212222211122112112121211111212111212122212112122121212122112212111212211111111", "positions_angstrom": [[7.101, 4.7, 9.153], [5.571, 1.836, 11.739], [2.496, 2.112, 10.609], [8.422, 9.285, 12.322], [0.617, 8.298, 5.802], [5.634, 7.336, 8.483], [6.394, 3.243, 11.527], [6.863, 6.361, 8.932], [8.737, 9.114, 13.907], [8.092, 10.269, 7.879], [0.619, 5.64, 5.938], [4.92, 8.0, 9.767], [3.835, 1.949, 5.312], [0.667, 4.243, 6.768], [4.625, 6.351, 7.657], [8.202, 0.136, 6.284], [4.425, 3.103, 7.554], [7.179, 9.641, 5.472], [0.771, 4.534, 8.367], [8.822, 2.155, 8.513], [4.677, 1.736, 8.392], [6.132, 3.71, 9.925], [8.435, 2.931, 7.146], [2.558, 9.247, 9.742], [7.892, 2.966, 11.891], [4.864, 4.665, 13.588], [4.614, 0.749, 12.413], [1.352, 7.004, 6.398], [7.817, 1.752, 6.161], [5.42, 7.312, 5.311], [9.778, 3.491, 6.446], [10.424, 9.475, 10.426], [3.579, 0.453, 5.955], [7.643, 8.422, 14.876], [2.006, 3.444, 6.335], [3.717, 8.604, 10.734], [9.753, 10.49, 5.804], [1.272, 7.04, 8.032], [3.096, 7.528, 11.689], [5.799, 8.831, 5.877], [4.404, 9.882, 11.572], [2.869, 7.014, 5.85], [3.049, 1.59, 12.278], [7.788, 0.97, 8.927], [6.238, 1.427, 8.716], [0.658, 9.84, 6.3], [8.315, 5.056, 10.191], [2.009, 0.063, 5.745], [9.311, 6.409, 8.2], [0.725, 9.852, 7.909], [8.161, 0.293, 10.347], [10.158, 8.329, 13.945], [3.978, 0.544, 7.533], [3.627, 3.347, 6.158], [2.502, 2.715, 13.56], [1.35, 1.037, 10.101], [5.976, 8.555, 7.47], [4.214, 4.76, 5.559], [7.401, 4.099, 7.669], [3.311, 4.095, 13.284], [4.736, 6.116, 14.111], [3.822, 1.815, 9.752], [8.777, 6.552, 9.748], [0.304, 6.028, 8.761], [8.847, 9.368, 10.784], [5.656, 4.526, 12.184], [1.172, 10.011, 9.491], [5.996, 7.128, 16.8], [4.566, 9.791, 5.394], [4.319, 6.324, 6.054], [1.971, 3.555, 10.804], [10.443, 6.384, 10.312], [6.427, 4.768, 21.258], [9.014, 3.015, 22.357], [3.764, 10.017, 22.349], [2.184, 1.012, 16.46], [9.016, 10.014, 22.354], [7.867, 1.268, 22.782], [5.018, 6.516, 20.774], [2.296, 6.517, 20.969], [1.18, 4.768, 21.26], [2.498, 7.716, 17.612], [0.66, 7.087, 16.904], [-0.062, 2.853, 18.589], [9.013, 6.514, 22.356], [5.058, 4.771, 22.733], [6.469, 8.309, 19.094], [9.456, 1.043, 17.793], [-0.193, 8.27, 22.723], [4.999, 3.163, 17.2], [1.195, 10.685, 14.98], [1.18, 8.268, 21.253], [8.82, 0.226, 14.332], [7.866, 4.768, 22.784], [8.614, 6.199, 17.431], [-0.193, 4.763, 22.73], [9.084, 8.318, 18.798], [4.156, 0.574, 17.039], [0.803, 8.811, 15.484], [5.288, 6.655, 18.564], [5.53, 3.495, 14.484], [6.429, 8.263, 21.254], [4.053, 8.562, 18.506], [2.293, 3.02, 20.973], [6.32, 1.311, 19.112], [8.663, 3.534, 18.209], [3.134, 2.115, 14.948], [-0.231, 3.01, 20.774], [6.748, 3.081, 18.211], [7.548, 6.514, 20.963], [0.991, 1.169, 19.238], [5.014, 3.026, 20.773], [6.43, 1.268, 21.255], [2.293, 10.018, 20.961], [-0.089, 9.873, 18.62], [5.056, 1.269, 22.722], [5.198, 1.976, 15.588], [5.38, 10.058, 18.498], [7.867, 8.261, 22.782], [7.126, 2.055, 16.323], [7.543, 3.019, 20.968], [2.617, 8.271, 22.78], [5.016, 0.475, 13.952], [3.764, 3.019, 22.359], [1.124, 8.11, 19.181], [1.178, 1.267, 21.255], [8.256, 8.008, 10.167], [2.617, 1.266, 22.78], [1.527, 9.779, 17.368], [-0.234, 10.019, 20.769], [5.058, 8.268, 22.726], [7.818, 7.94, 17.086], [8.328, 0.477, 16.268], [2.616, 4.771, 22.79], [3.765, 6.518, 22.359], [-0.346, 6.529, 18.58], [5.016, 10.013, 20.766], [9.539, 9.285, 16.575], [6.15, 4.846, 19.075], [6.815, 9.917, 17.039], [-0.227, 6.513, 20.776], [0.96, 2.922, 13.457], [-0.193, 1.263, 22.728], [7.54, 10.015, 20.972], [9.693, 1.739, 12.45], [5.041, 8.252, 14.678], [3.479, 6.028, 18.013], [1.785, 5.614, 12.044], [0.794, 4.731, 19.071], [3.232, 3.75, 18.613], [1.406, 2.682, 17.17], [2.728, 8.186, 15.668]]}, "run_times": ["melt and quench of 2 cells with the learned potential PET-MAD, 64 runs (152 atoms): 2,214 to 6,472 s each on 4 vCPUs (AMD EPYC, Intel Xeon).", "r²SCAN relaxation, 128 runs (152 atoms): 79 to 532 s each on 16 vCPUs (AMD EPYC, Intel Xeon).", "HSE06 single point, 4 runs (152 atoms): 392 to 471 s each on 16 vCPUs (AMD EPYC)."]}